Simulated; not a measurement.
{"formula": "C14H14O4", "space_group": "P-1", "property": "effective masses", "method": {"name": "r²SCAN+rVV10 without spin–orbit coupling or phonons, as the bare bands' conductivity masses, averaged over each edge's carriers at 300 K", "program": "The DFT code and BoltzTraP2 26.3.1"}, "notes": ["A carrier's mass is the harmonic mean over directions.", "The distance to the next band is the least at one k-point, among the states within 0.1 eV of the edge.", "A density-of-states mass gives the effective density of states at 300 K, and can lie under the conductivity mass where a band isn't parabolic.", "Values are capped at 50 mₑ. A heavier mass is only rough, and the interpolation's noise can make it far too light.", "Coordinates of k are in the reciprocal axes of the conventional cell.", "The remaining notes are on the crystal's structure and ground state.", "In a crystal of molecules, the gap in r²SCAN+rVV10 was typically 35 to 45% narrower than by G₀W₀ in our tests."], "structure": {"cell": {"a": 7.919, "b": 8.597, "c": 8.665, "alpha": 86.04, "beta": 70.84, "gamma": 80.84}, "sites": [["C", "2i", 0.0144, 0.4974, 0.2347], ["C", "2i", 0.022, 0.7824, 0.6907], ["C", "2i", 0.0526, 0.0469, 0.2769], ["C", "2i", 0.0751, 0.3372, 0.2023], ["C", "2i", 0.1041, 0.6105, 0.132], ["C", "2i", 0.1218, 0.8847, 0.7591], ["C", "2i", 0.2036, 0.3081, 0.5995], ["C", "2i", 0.2188, 0.0114, 0.1392], ["C", "2i", 0.2258, 0.2909, 0.0659], ["C", "2i", 0.2541, 0.5655, 0.9957], ["C", "2i", 0.2908, 0.9254, 0.6441], ["C", "2i", 0.2943, 0.1255, 0.0383], ["C", "2i", 0.3142, 0.4073, 0.9612], ["C", "2i", 0.466, 0.5329, 0.2882], ["H", "2i", 0.0319, 0.967, 0.3813], ["H", "2i", 0.0564, 0.7346, 0.1541], ["H", "2i", 0.0954, 0.7495, 0.5653], ["H", "2i", 0.1045, 0.2491, 0.5724], ["H", "2i", 0.114, 0.8674, 0.8858], ["H", "2i", 0.2409, 0.2479, 0.7016], ["H", "2i", 0.2834, 0.8898, 0.1228], ["H", "2i", 0.3233, 0.3051, 0.4918], ["H", "2i", 0.3225, 0.6556, 0.9178], ["H", "2i", 0.362, 0.5989, 0.3866], ["H", "2i", 0.415, 0.0949, 0.9359], ["H", "2i", 0.404, 0.4538, 0.2365], ["H", "2i", 0.4315, 0.5353, 0.6649], ["H", "2i", 0.4732, 0.033, 0.3744], ["O", "2i", 0.137, 0.4695, 0.6334], ["O", "2i", 0.309, 0.958, 0.4987], ["O", "2i", 0.4207, 0.9237, 0.7083], ["O", "2i", 0.4563, 0.3531, 0.8294]], "relaxed_in": "r²SCAN+rVV10", "starting_structure": "a measured one from the Crystallography Open Database"}, "values": {"electron_mass_mₑ": 16, "electron_masses_by_direction_mₑ": {"along a": 9.4, "at 9° from [01−1]": 19, "at 18° from [1−1−1]": 35}, "electron_density_of_states_mass_mₑ": 7.9, "effective_density_of_conduction_states_at_300_K_per_cm3": 5.5e+20, "conduction_bottom_at": "Γ", "distance_to_the_next_conduction_band_eV": 0.06, "hole_mass_mₑ": 5.8, "hole_masses_by_direction_mₑ": {"at 2° from a": 2.9, "at 3° from the normal to the ab plane": 6.2, "normal to the ac plane": "over 50"}, "hole_density_of_states_mass_mₑ": 5.9, "effective_density_of_valence_states_at_300_K_per_cm3": 3.6e+20, "valence_top_at": "zone-boundary point k = (0.5, 0.5, 0)", "distance_to_the_next_valence_band_eV": 0.22}, "ground_state": {"method": "r²SCAN+rVV10", "program": "dft", "energy_above_hull_meV_per_atom": 222, "magnetic_order": "none"}, "notes_on_the_results": {"notes": ["Holes, whose edge lies at the zone-boundary point k = (0.5, 0.5, 0): 2.90 mₑ at 2° from a, 6.19 at 3° from the normal to the ab plane and 94 normal to the ac plane, with a harmonic mean of 5.80. Their density-of-states mass, with all bands and valleys, is 5.94 mₑ. At the edge's own wavevector, the next band lies 0.38 eV lower. Among the states within 0.1 eV of the edge, that vertical distance falls to about 0.22 eV.", "The remaining notes are on the crystal's structure and ground state.", "Its volume ends 5% smaller than in the measured structure from which it began. The calculation leaves out thermal and zero-point expansion."], "on_the_method": {"known_error": "We have no test on crystals of molecules or on bands as narrow as its electrons' and holes', whose masses depend strongly on the functional, and whose real carriers often hop as small polarons."}}, "run_times": {"this_property": ["r²SCAN+rVV10 single point with band energies, 4 runs (64 atoms, 3×3×3 k-mesh): from 39 s (bands at 320 k-points) to 59 s (bands at 300 k-points) on 16 vCPUs, summing to 3.2 min.", "BoltzTraP2, band interpolation and Boltzmann transport (64 atoms, 4 bands, 321 irreducible k-points): 2 s on 4 vCPUs (AMD EPYC).", "Together these used 51 vCPU-minutes."]}}